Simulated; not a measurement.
{"formula": "TaS2", "space_group": "R3m", "property": "surface energy and work function", "of": {"face": "(0 0 0 1)", "terminations": ["S, with Ta at 1.53 Å, S at 3.06 Å and S at 5.96 Å beneath it as cut", "S, with Ta at 1.55 Å, S at 3.09 Å, S at 6.00 Å, Ta at 7.53 Å and S at 9.05 Å beneath it as cut"]}, "method": {"name": "r²SCAN+rVV10 on a slab", "program": "dft", "known_error": "In our r²SCAN tests on four faces of Fe and Ni, work functions were 0.25 to 1.0 eV too low, and Fe's mean surface energy matched measurement; other magnets' are untested."}, "notes": ["The slab was started in the crystal's magnetic order, and no other was tried at the face.", "The surface stress is rough: in our test on one face of a metal, it went from 0.8 to 1.9 N/m with the mesh and the thickness.", "Layers, chains or molecules can stay where the learned potential left them, with forces under the limit, so the outer atoms' moves are unsure.", "The cut breaks no bond between nearest neighbours.", "The slab's two sides differ, so its energy and stress are their means, and any pair of numbers is in the order of the terminations.", "The slab is bare and stoichiometric. A learned potential (PET-OMat) chose its cut and starting positions, from which r²SCAN+rVV10 relaxed it, with its middle held. A reconstruction may have been missed, and no other thickness was tried.", "The values leave out spin–orbit coupling."], "caution": "The crystal's structure or ground state is in some doubt; see the notes after the results.", "values": {"mean_surface_energy_J_per_m2": 0.21, "cleavage_energy_meV_per_A2": 26.3, "work_function_eV": [5.2, 5.99], "mean_tensile_surface_stress_averaged_over_directions_N_per_m": -0.1, "outer_atoms_move_out_from_slab_middle_A": [{"S": 0.0}, {"S": 0.0}]}, "measured": ["Measured on TaS2 (P63/mmc): work function 5.6 eV."], "structure": {"cell": {"a": 3.344, "c": 36.002}, "sites": [["Ta", "3a", 0, 0, 0], ["Ta", "3a", 0, 0, 0.166], ["S", "3a", 0, 0, 0.2909], ["S", "3a", 0, 0, 0.4564], ["S", "3a", 0, 0, 0.5423], ["S", "3a", 0, 0, 0.7091]], "relaxed_in": "r²SCAN+rVV10", "starting_structure": "a calculated one from the Materials Project", "slab": {"atoms": 6, "thickness_A": 12.0, "surface_cell": {"a": 3.34, "b": 3.34, "gamma": 120.0}}}, "ground_state": {"method": "r²SCAN+rVV10", "program": "dft", "energy_above_hull_meV_per_atom": 6, "magnetic_order": "ferromagnetic"}, "notes_on_the_results": {"notes": ["Another cut of this face gives 0.21 J/m², as the mean of its two sides.", "The remaining notes are on the crystal's structure and ground state.", "The crystal lies 6 meV per atom above another structure of this formula, a measured one (COD 9007815) in space group P6_3/mmc.", "DFT often gives a metal weak moments that the real one lacks, so this one's may not be real."]}, "run_times": {"this_property": ["The learned potential PET-OMat, first guess at the structure, which DFT may not use (6 atoms): 16 s on 4 vCPUs (Intel Xeon).", "The learned potential PET-OMat, screening and relaxations of candidate slabs (at most 96 atoms, 13 faces): 3.1 min on 16 vCPUs (AMD EPYC).", "r²SCAN+rVV10 relaxation in a fixed cell, 2 runs (6 atoms, 121 k-points, spin-polarised, cell with vacuum, 3 steps): 5 s each on 16 vCPUs (AMD EPYC).", "r²SCAN+rVV10 single point, 2 runs (6 atoms, 289 k-points, spin-polarised, cell with vacuum): 16 to 21 s each on 4 vCPUs (AMD EPYC).", "r²SCAN+rVV10 single point (6 atoms, 1,734 k-points, spin-polarised): 35 s on 16 vCPUs (AMD EPYC).", "Together these used 66 vCPU-minutes.", "These runs were for 2 cuts of its faces together."]}}